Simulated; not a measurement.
{"formula": "ScMnSi", "space_group": "P-62m", "property": "electric field gradients and quadrupole couplings", "method": {"name": "r²SCAN", "program": "dft", "known_error": "In our tests on 74 crystals, none a known magnet or with a U, 83 quadrupole couplings lay typically 10% from the measured ones, but small ones can be far off, and in four salts with nearly degenerate d orbitals Fe's Mössbauer splittings were mostly 1.6 to 3 times too large."}, "notes": ["The gradients are for atoms at rest. Vzz is the tensor's principal value of largest size. A coupling is the size of eQVzz/h, for the isotope's tabulated quadrupole moment Q (Stone, IAEA, INDC(NDS)-0833, 2021). A site's number counts its element's sites in the structure's order.", "The remaining notes are on the crystal's structure and ground state.", "A real form can lie above another if it is made at high pressure or temperature. DFT can also misrank two forms, as r²SCAN puts rutile above anatase, and hcp Co above bcc.", "r²SCAN can give a metal moments that are too large, or that the real one lacks, and can choose the wrong order.", "r²SCAN's large moments on Mn made several metals' volumes over 5% too large in our tests."], "caution": "Some of these results are doubtful; see the notes after them.", "structure": {"cell": {"a": 6.592, "c": 3.936}, "sites": [["Sc", "3f", 0.4218, 0, 0], ["Mn", "3g", 0.7608, 0, 0.5], ["Si", "1a", 0, 0, 0], ["Si", "2d", "1/3", "2/3", 0.5]], "relaxed_in": "r²SCAN", "starting_structure": "a calculated one from the Materials Project"}, "values": {"sites": {"Sc": {"Vzz_1e21_V_per_m2": -0.8, "asymmetry": 0.45, "isotope": "45Sc", "quadrupole_coupling_size_MHz": 4.23, "highest_NQR_line_MHz": 0.888}, "Mn": {"Vzz_1e21_V_per_m2": 2.35, "asymmetry": 0.78, "isotope": "55Mn", "quadrupole_coupling_size_MHz": 18.8, "highest_NQR_line_MHz": 5.15}, "Si1": {"Vzz_1e21_V_per_m2": -1.61, "asymmetry": 0.06}, "Si2": {"Vzz_1e21_V_per_m2": -1.04, "asymmetry": 0.67}}}, "ground_state": {"method": "r²SCAN", "program": "dft", "energy_above_hull_meV_per_atom": 8, "magnetic_order": "antiferromagnetic"}, "notes_on_the_results": {"notes": ["At Mn, Si1 and Si2, a coarser mesh of k-points may change the gradient by up to a quarter, or by 0.04 × 10²¹ V/m² where it is small.", "The gradients are those of the magnetic state, whose order, uneven filling of the orbitals or slight distortion can give a site a gradient or an asymmetry that the structure's symmetry forbids. Where it makes a site's atoms differ, the largest is given. Vzz runs from −0.80 to +0.58 at Sc, from −2.30 to +2.35 at Mn and from −1.04 to +0.96 at Si2. An NQR line leaves out the hyperfine field of that order, which would split it.", "The remaining notes are on the crystal's structure and ground state.", "The crystal lies 8 meV per atom above another structure of this formula, one built by analogy with a form of ScFeSi, in space group Pnma.", "A non-collinear magnetic order, of which none was calculated, is likely to be lower.", "In its magnetic order, a distortion strains the crystal by up to 0.3% and shifts atoms by up to 0.02 Å, which is averaged out in the structure that is given."]}, "run_times": {"this_property": ["r²SCAN single point with electric field gradients, 2 runs (18 atoms, spin-polarised): 1.7 min (324 k-points) and 2.9 min (616 k-points) on 16 vCPUs (AMD EPYC)."]}}